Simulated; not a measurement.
{"formula": "InIrCl6", "space_group": "C2", "property": "spin–orbit splittings at the band edges", "method": {"name": "r²SCAN with spin–orbit coupling", "program": "dft", "known_error": "In our tests on 11 semiconductors with no atom heavier than tellurium, r²SCAN's split-off energies were typically 5% under the measured ones (in Carrier and Wei, arXiv:cond-mat/0403409), while its gaps are usually too narrow, and its spin splittings have had only one test against measurement (Sakano et al., arXiv:1205.3005)."}, "notes": ["The bands, and so the gap, were made self-consistent with spin–orbit coupling, with no atom moved.", "Coordinates of k are in the reciprocal axes of the conventional cell.", "The remaining notes are on the crystal's structure and ground state.", "In our tests on compounds of Rh, Ir, Pd, Pt or Au with oxygen or a halogen, the gap in r²SCAN+rVV10 was typically 30 to 50% narrower than HSE06's, which may itself be too wide."], "structure": {"cell": {"a": 6.257, "b": 10.801, "c": 6.09, "beta": 109.47}, "sites": [["In", "2a", 0, 0, 0], ["Ir", "2a", 0, 0.3334, 0], ["Cl", "4c", 0.2243, 0.1783, 0.2385], ["Cl", "4c", 0.2317, 0.3358, 0.7663], ["Cl", "4c", 0.2338, 0.4858, 0.2367]], "relaxed_in": "r²SCAN+rVV10", "starting_structure": "a calculated one from the Open Quantum Materials Database"}, "values": {"r²SCAN_gap_without_the_coupling_eV": 2.51, "r²SCAN_gap_with_the_coupling_eV": 2.42, "valence_top_at": "near k = (0.5, 0, −0.58)", "conduction_bottom_at": "near k = (0.16, 0.98, 0.38)", "valence_spin_splitting_meV": 43, "conduction_spin_splitting_meV": 26, "conduction_spin_splitting_coefficient_α_eV_Å": 0.08}, "ground_state": {"method": "r²SCAN+rVV10", "program": "dft", "energy_above_hull_meV_per_atom": 0, "magnetic_order": "none"}, "notes_on_the_results": {"notes": ["Without the coupling, neither edge is a threefold level that lies clear of the other bands, so no split-off energy is given.", "Spins at the valence edge: the band's two branches lie 43 meV apart, with their spins roughly along [1 0 1]. The edge is a valley away from the k-points at which time reversal makes them meet, so it has no linear coefficient. Of such points the band comes nearest to the edge at the zone-boundary point k = (0, 1, 0), 20 meV lower, near which its branches part by 2αk, with α of 0.24 eV Å roughly along [1 0 0], 0.09 along [0 1 0], and next to nothing at right angles to both.", "Spins at the conduction edge: the band's two branches lie 26 meV apart. The edge lies 0.180 Å⁻¹ from the zone-boundary point k = (0, 1, 0.5), where time reversal makes them meet, and 9.7 meV lower than the band there. Near that point they part by 2αk, with a linear coefficient α of 0.08 eV Å roughly along [1 0 −1], under 0.05 along [0 1 0], and next to nothing at right angles to both. The spins point towards the point or away from it, in a radial pattern. Their component along any one axis makes up at most 75% of their squared length, with each direction of k weighted by its splitting squared. Rashba's pattern makes up 2% of the spins' squared length, with the same weights."]}, "run_times": {"this_property": ["r²SCAN single point, 2 runs (8 atoms): 13 s (60 k-points) and 26 s (6×6×6 k-mesh) on 4 vCPUs (Intel Xeon).", "r²SCAN single point with band energies, 2 runs (8 atoms, 60 k-points): 23 s (bands at 36 k-points) and 25 s (bands at 106 k-points) on 4 vCPUs (Intel Xeon).", "r²SCAN+SOC single point with band energies (8 atoms, 60 k-points, with a search for the band edges over many further k-points): 34 s on 16 vCPUs (Intel Xeon).", "Together these used 15 vCPU-minutes."]}}